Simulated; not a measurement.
{"formula": "Mg3Ru2RhSn3", "space_group": "P-62m", "property": "optical response and colour of a metal", "method": {"name": "r²SCAN", "program": "dft", "known_error": "In our tests on 21 metals, its reflectance near 633 nm missed the measured one by 4 percentage points in the median, but by 19 to 28 in copper, TiN and AuAl₂, and in an earlier test by 38 in VN."}, "notes": ["The spectrum is that of independent particles, without local fields or spin–orbit coupling. The free electrons' damping isn't calculated, but taken as 0.1 eV. The transitions between bands are smeared by 0.1 eV, and their lifetimes, which would smooth peaks and dips, are left out.", "A reflectance is a flat surface's at normal incidence, and the colour is that of its mirror reflection in daylight. They and ε are means over polarisations. The film is free-standing and has that mean ε, and the sunlight is AM1.5G. The sphere is far smaller than the wavelength, and a value for a range is a mean over photon energy. The dip is the lowest clear local minimum from 390 to 750 nm, and its place is only rough.", "The lowest plasmon is taken as the first energy at which ε₁ rises through zero with an ε₂ under 2, or under 5 if that zero is sharp. The strongest peak of energy loss can lie far higher. Over 8 eV ε₁ often grazes zero, so the plasmon can be many eV wide, and another zero could have counted. Its energy hasn't been tested against measurement."], "values": {"unscreened_plasma_energy_of_free_electrons_eV": 3.56, "least_unscreened_plasma_energy_over_polarisations_eV": 3.09, "polarisation_of_plasmon_and_onset": "across c", "lowest_plasmon_eV": 16.71, "interband_onset_eV": null, "reflectance_percent": {"450 nm": 36, "550 nm": 44, "633 nm": 50, "650 nm": 51}, "permittivity_at_633_nm": {"ε1": -0.57, "ε2": 14}, "dip_in_reflectance": {"wavelength_nm": 460, "reflectance_percent": 35}, "interband_ε2": {"0.5 eV": 68, "0.75 eV": 62, "1 eV": 31, "1.25 eV": 17, "1.5 eV": 17, "2 eV": 14, "3 eV": 11, "5 eV": 12}, "plasmonic_quality_−ε1/ε2_at_633_nm": 0.04, "colour_CIELAB": {"L*": 73, "a*": 3, "b*": 10, "C*": 11}, "sunlight_absorbed_by_an_opaque_piece_percent": 45, "daylight_through_a_10_nm_film_percent": 36, "width_of_hyperbolic_range_eV": 0.0, "absorption_of_a_small_sphere_in_water_um2_per_um3": {"400 to 700 nm": 17, "700 to 1350 nm": 6.9}, "mean_interband_ε2_from_800_to_2500_nm": 37}, "structure": {"cell": {"a": 7.465, "c": 3.258}, "sites": [["Mg", "3f", 0.2728, 0, 0], ["Ru", "2c", "1/3", "2/3", 0], ["Rh", "1b", 0, 0, 0.5], ["Sn", "3g", 0.6202, 0, 0.5]], "relaxed_in": "r²SCAN", "starting_structure": "a calculated one from the Alexandria database"}, "ground_state": {"method": "r²SCAN", "program": "dft", "energy_above_hull_meV_per_atom": 105, "magnetic_order": "none"}, "notes_on_the_results": {"notes": ["The free electrons' plasma energy is 3.56 eV (3.8 across c and 3.1 along c). The plasmon is given for light polarised across c, where the crystal conducts best. That polarisation's ε₁ first rises through zero at 2.31 eV, but with an ε₂ of 10 that is too damped to count as a plasmon. The lowest zero that is sharp, or has little loss, is the plasmon at 16.71 eV.", "Up to 8 eV, the mean ε₂ of the transitions between bands has a local peak of 17 at 4.4 eV. For light polarised across c, the ε₂ of the transitions between bands is already over 1 at 0.3 eV, the lowest energy that is looked at, so no onset is given. A clear window, in which it stays under 1 just above the plasmon, is looked for only where the plasmon lies under 5 eV.", "At 633 nm, by axis, ε is −3.1 + 13i across c and 4.4 + 16i along c. Depending on the polarisation, it reflects 52% across c and 46% along c, a contrast of 6 points.", "Between 0.5 and 5 eV, a small sphere of it in water absorbs with its most prominent peak at 2.48 eV, where its cross-section for each volume is 21 μm² per μm³ and ε is 1.1 + 9.7i for the polarisation that absorbs most. By 5 eV that cross-section has risen further, to 44. The sphere's plasmon needs ε₁ near −3.5 and a small ε₂.", "From 1.39 eV to 2.30 eV, ε₁ is negative for one polarisation and positive for another, and that is the widest of several such stretches. But to count as hyperbolic it has to be larger in size than ε₂ in both, and no such range is 0.05 eV wide. Within that stretch it comes nearest at 1.68 eV, where ε is −5.5 + 16i across c and 4.9 + 14i along c."]}, "run_times": {"this_property": ["r²SCAN single point with independent-particle optics (9 atoms, 468 k-points, 125 bands, k·p interpolation between the k-points): 90 s on 4 vCPUs (AMD EPYC)."]}}